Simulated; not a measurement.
{"formula": "Ni8RhPt2", "space_group": "C2/m", "property": "plasma frequency and Fermi velocity", "method": {"name": "r²SCAN", "program": "The DFT code and BoltzTraP2 26.3.1", "known_error": "In our tests on 28 metals, its plasma frequencies missed the measured ones by 13% in the median and were mostly too high, most of all in the magnets Fe and FeSn, at 1.7 and 2.6 times the measured."}, "notes": ["BoltzTraP2 interpolated the bands from 9898 irreducible k-points. The sums over the Fermi surface are at 300 K, without spin–orbit coupling. The plasma frequency is Drude's, unscreened. All electrons are taken to have one mean free path λ, which isn't calculated. Correlations that make electrons heavier are left out.", "These are the figures of the magnetic order that is given, and can change much with that order.", "The remaining notes are on the crystal's structure and ground state.", "The magnetic orders were compared without spin–orbit coupling, which is strong on Rh, and can change which is lowest.", "r²SCAN can give a metal moments that are too large, or that the real one lacks, and can choose the wrong order."], "values": {"plasma_frequency_eV": 4.93, "rms_fermi_velocity_1e5_m_per_s": 3.14, "resistivity_times_mean_free_path_1e-16_ohm_m2": 8.27, "lowest_plasma_frequency_eV": 4.8, "highest_plasma_frequency_eV": 5.13, "resistivity_times_mean_free_path_along_best_axis_1e-16_ohm_m2": 7.75, "resistivity_times_mean_free_path_along_worst_axis_1e-16_ohm_m2": 9.03, "spin_polarisation_of_current_percent": 29}, "structure": {"cell": {"a": 13.017, "b": 3.636, "c": 5.729, "beta": 105.62}, "sites": [["Ni", "4i", 0.0862, 0, 0.4533], ["Ni", "4i", 0.1791, 0, 0.9104], ["Ni", "4i", 0.3656, 0, 0.8243], ["Ni", "4i", 0.4581, 0, 0.2749], ["Rh", "2a", 0, 0, 0], ["Pt", "4i", 0.2767, 0, 0.3554]], "relaxed_in": "r²SCAN", "starting_structure": "a calculated one from the Alexandria database"}, "ground_state": {"method": "r²SCAN", "program": "dft", "energy_above_hull_meV_per_atom": 18, "magnetic_order": "ferromagnetic"}, "notes_on_the_results": {"notes": ["The plasma frequency is 5.13 eV at 2° from the normal to the bc plane, 4.84 at 2° from c and 4.80 along b, with a root mean square of 4.93.", "The resistivity times λ is 7.75 × 10⁻¹⁶ Ω m² along b, 8.11 at 18° from the normal to the bc plane and 9.03 at 18° from c, with a harmonic mean of 8.27.", "The mean plasma frequency is 3.95 eV for the majority spin and 2.94 eV for the minority spin, which add in squares. In these sums the two spins have 0.14 and 0.97 states per eV and atom, with root-mean-square velocities of 7.01 and 2.01 × 10⁵ m/s. With one relaxation time, the current's spin polarisation is 29%, in favour of the majority spin."]}, "run_times": {"this_property": ["r²SCAN single point with band energies, 50 runs (11 atoms, 768 k-points, spin-polarised): from 45 s (bands at 354 k-points) to 2.4 min (bands at 353 k-points) on 16 vCPUs, summing to 71 min.", "BoltzTraP2, band interpolation and Boltzmann transport, 3 runs (11 atoms): from 24 s (20 bands, 168 irreducible k-points) to 30 s (21 bands, 1,217 irreducible k-points) on 4 vCPUs (Intel Xeon), summing to 82 s.", "BoltzTraP2, band interpolation and Boltzmann transport, 2 runs (11 atoms, 21 bands): 64 s (3,724 irreducible k-points) and 5.1 min (9,898 irreducible k-points) on 32 vCPUs (Intel Xeon).", "Together these used 22 vCPU-hours."]}}